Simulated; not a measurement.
{"formula": "TbFe6Ga6", "space_group": "Immm", "property": "orbital make-up of the electronic states", "method": {"name": "r²SCAN, with Löwdin's projections of the states", "program": "our DFT code", "known_error": "In our tests on 61 crystals, our DFT code and VASP agreed within 0.05 eV on a centre and 1 point on a share nine times in ten, but another choice of orbitals often changes a share by 10 to 60% of itself, and typically moves a centre by 0.1 eV, or by 0.3 for an early metal's d and 0.7 for a metal's p."}, "notes": ["Our DFT code projects the states on free atoms' orbitals, made orthogonal by Löwdin's method, and our own script averages over energy, so counts and shares are approximate.", "A shell's centre is the mean energy of the middle 80% of its filled states, over all its element's atoms, and its marks are the means around their 10% and 90% points. Its count includes its share of the bonds, so a formally empty shell has one too.", "Energies are from the Fermi level, and states are counted down to −12 eV, or −17 for Tb 5d, Ga 4s and Ga 4p. A shell may have gaps between its marks, so its centre is a mean and needn't be a level. Weight in a distant band can pull a mark far out, and the centre too.", "Densities of states are of both spins, and are converged to about 5%, except beside narrow peaks and in dips. Those at the Fermi level are averaged over about 0.1 eV, so beside a steep edge they take in its tail.", "The rest of the states lies in shells that aren't named, such as most elements' outer s, or in no orbital, as between the atoms. Most metals' empty p shells aren't projected on, so their neighbours' counts and shares take in part of that weight.", "The d shell of Tb is wide enough to take in part of the neighbours' states, so its weight in the filled states and at the Fermi level can be too high.", "The remaining notes are on the crystal's structure and ground state.", "Tb is calculated as trivalent, with its 4f electrons held in the core, so their moment and levels are left out. Its PAW file is pslibrary's, regenerated with an added f projector that was set by agreement with VASP.", "r²SCAN can give a metal moments that are too large, or that the real one lacks, and can choose the wrong order."], "values": {"filled_shells": {"Tb 5d": {"electrons_per_atom": 2.5, "centre_eV": -2.79, "lower_mark_eV": -7.0, "upper_mark_eV": -0.5}, "Fe 3d": {"electrons_per_atom": 6.8, "centre_eV": -2.46, "lower_mark_eV": -4.3, "upper_mark_eV": -0.8}, "Ga 4s": {"electrons_per_atom": 1.2, "centre_eV": -6.62, "lower_mark_eV": -9.8, "upper_mark_eV": -2.4}, "Ga 4p": {"electrons_per_atom": 2.3, "centre_eV": -3.49, "lower_mark_eV": -8.0, "upper_mark_eV": -0.8}}, "states_at_the_fermi_level_per_eV_per_atom": 0.41, "mean_states_per_eV_per_atom_in_ranges_from_the_fermi_level": {"−1.5 to 0 eV": 0.75, "−0.3 to 0 eV": 0.48, "0 to 0.3 eV": 0.46, "0 to 1.5 eV": 0.51}, "shares_at_the_fermi_level_percent": {"Fe 3d": 56, "Ga 4p": 30, "Tb 5d": 7, "Ga 4s": 3, "the rest": 4}, "states_at_the_fermi_level_per_eV_per_atom_of_its_element": {"Tb 5d": 0.39, "Fe 3d": 0.49, "Ga 4s": 0.024, "Ga 4p": 0.26}}, "structure": {"cell": {"a": 5.009, "b": 8.564, "c": 8.62}, "sites": [["Tb", "2a", 0, 0, 0], ["Fe", "4h", 0, 0.2578, 0.5], ["Fe", "8k", 0.25, 0.25, 0.25], ["Ga", "4g", 0, 0.3337, 0], ["Ga", "4i", 0, 0, 0.346], ["Ga", "4j", 0.5, 0, 0.1887]], "relaxed_in": "r²SCAN", "starting_structure": "a calculated one from the Materials Project"}, "ground_state": {"method": "r²SCAN", "program": "our DFT code", "energy_above_hull_meV_per_atom": 0, "magnetic_order_without_4f_moments": "ferromagnetic"}, "notes_on_the_results": {"notes": ["Within 1.5 eV of the Fermi level the density of states, per eV and atom and averaged over about 0.1 eV, is highest (1.11) at the lower end of that range. Within 1.5 eV of the Fermi level it is lowest (0.41) at the Fermi level."]}, "run_times": {"this_property": ["Our DFT code, r²SCAN single point with density of states (13 atoms, 8×8×8 k-mesh, 15×15×15 k-mesh for the density of states, spin-polarised): 2.2 min on 16 vCPUs (AMD EPYC)."]}}